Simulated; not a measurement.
{"formula": "NpAsSe", "space_group": "P2_1/m", "property": "phonon-limited electrical resistivity", "method": {"name": "An attempt at harmonic phonons and their coupling to each spin's electrons by linear response in PBEsol, without spin–orbit coupling, and then at the Boltzmann equation with the spins held as they came out, whose result our own script scales to the converged plasma energies", "program": "dft", "known_error": "It leaves out magnons and disorder of the spins, and in our tests it gave 0.24 to 0.79 times the measured resistivities of seven magnets that are ordered at 300 K, and Fe's current a polarisation of 21%, against 77% measured in a film (arXiv:2412.20531), but no crystal in those tests has f electrons among its bands. Those runs had passed the checks that this one failed."}, "notes": ["Magnons and disorder of the spins are left out. They add to the resistivity and mix the two spins' currents, the more so the nearer the ordering temperature is, which isn't calculated here. PBEsol treats the f electrons of Np as ordinary band electrons, which is wrong where they are nearly localised. Spin–orbit coupling, which mixes the spins, is left out too, and may matter with Np.", "These numbers are for spins that are held in order, which can itself make directions differ. If the real crystal orders only below 300 K, or not at all, then at 300 K its current isn't polarised, and any disordered moments may scatter more than the phonons do.", "It's in PBEsol since we don't run r²SCAN's linear response on magnets.", "The remaining notes are on the crystal's structure and ground state.", "A partly filled 5f shell has several states in r²SCAN, and a calculation can end in one that is up to 0.1 eV per atom above the lowest, with another gap and another ranking of the magnetic orders. In our tests, r²SCAN's volumes for metals with moments on uranium, plutonium or americium ran from 6% too small to 15% too large. An order of the 5f electrons can distort a crystal far more here than it really does: in our tests it strained a cubic one by 3.5%.", "The ground state's moments on neptunium are the spins alone, without the orbital moments that spin–orbit coupling brings. The real moments on neptunium, and their order, may be quite different, and in many such metals they vanish.", "DFT can miss strong correlation in the 5f bands of neptunium, so the real states at the Fermi level may be quite different.", "r²SCAN can give a metal moments that are too large, or that the real one lacks, and can choose the wrong order."], "caution": "Some of these results are doubtful; see the notes after them.", "values": {"resistivity_300K_microohm_cm": null}, "structure": {"cell": {"a": 4.043, "b": 4.006, "c": 8.764, "beta": 90.87}, "sites": [["Np", "2e", 0.2379, 0.25, 0.2767], ["As", "2e", 0.7039, 0.25, 0.0063], ["Se", "2e", 0.2556, 0.25, 0.6294]], "relaxed_in": "r²SCAN", "starting_structure": "a calculated one from the Materials Project"}, "ground_state": {"method": "r²SCAN", "program": "dft", "energy_above_hull_meV_per_atom": 0, "magnetic_order": "antiferromagnetic"}, "notes_on_the_results": {"notes": ["No value is given. It is a semimetal or a poor metal, with a plasma energy of 1.15 eV and 3.27 states per eV per atom in PBEsol for both spins together, whose few or slow carriers depend too much on the functional and the mesh.", "The run's numbers follow all the same. They may be far off.", "The DFT code relaxed the crystal again in PBEsol, starting from the ground state's magnetic order, where its volume is 10.8% smaller, its cell's proportions change by 4%, its atoms move by up to 0.19 Å and its space group becomes P4/nmm. The moments within its atoms' spheres are 9% below the ground state's. Linear response gave its harmonic phonons and their coupling to each spin's electrons, on a mesh that stands for a supercell 11 Å wide.", "With the spins held as they came out, the Boltzmann equation gives a perfect crystal 217 μΩ cm from phonons at 300 K, as the inverse of its mean conductivity. It is 158 along a, 160 along b and 807 along c. The mean free path, weighted by the current, is 1.27 nm. That is so short that a real crystal's resistivity would begin to saturate.", "Carriers, in PBEsol: those of each spin have a plasma energy of 0.82 eV and 1.64 states per eV per atom, with λ = 0.25 and λ_tr = 0.32. λ_tr counts each collision by how much it turns the current.", "The two spins conduct alike along every direction, so the current isn't polarised.", "By Drude's formula, the resistivity is scaled from the plasma energies on the Fermi surface's mesh to the converged ones. On half as many points along each axis of that mesh, it differs by up to 9%. For a spin that carries much of the current, the density of states on the mesh for the Fermi surface is 10% above the converged one, so λ is probably about as much too high. The phonons' own mesh wasn't refined. At q = (0, 0, 0.5), q = (0, 0.25, 0), q = (0, 0.25, 0.5), q = (0.5, 0, 0.5), q = (0.5, 0.25, 0) and q = (0.5, 0.25, 0.5) in the reciprocal axes of the cell that it relaxes to, in another space group, where a distortion would double the magnetic cell, the phonons are merely interpolated, so an instability there could be missed.", "The remaining notes are on the crystal's structure and ground state.", "The crystal's relaxation began in space group P4/nmm with 6 atoms in the primitive cell, and didn't keep that symmetry.", "Against the structure on which the magnetic orders were first compared, the lowest one's relaxation strains the crystal by up to 1.7% and shifts atoms by up to 0.19 Å.", "The ground state's bands, in r²SCAN, touch or overlap only slightly, and that functional can close a real gap."]}, "run_times": {"this_property": ["PBEsol single point (12 atoms, 36 k-points, spin-polarised): 2.3 min on 4 vCPUs (Intel Xeon).", "PBEsol relaxation, 3 runs (12 atoms, spin-polarised): from 5.8 min (336 k-points, 4 steps) to 8.7 min (140 k-points, 11 steps) on 16 vCPUs, summing to 21 min.", "PBEsol DFPT electron–phonon coupling with its ground state and Boltzmann resistivity (12 atoms, 108 k-points, 4-point q-mesh, 2,048-point fine k- and q-mesh, spin-polarised): 54 min on 60 vCPUs (Intel Xeon).", "Together these used 60 vCPU-hours."]}}